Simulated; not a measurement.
{"formula": "Tl2CeSb2Se6", "space_group": "C2/m", "property": "Mössbauer parameters", "of": {"nucleus": "121Sb"}, "method": {"name": "r²SCAN+rVV10", "program": "dft", "known_error": "In our tests its isomer shifts missed 16 measured ones by 0.5 mm/s on average, and its quadrupole couplings missed 83 measured ones of various elements, three of them Sb's, by 10% in the median."}, "notes": ["The parameters are for atoms at rest. Velocities are for the γ ray of 37.13 keV. The coupling is eQVzz, for the ground level's tabulated quadrupole moment Q of −543 mb (Stone, IAEA, INDC(NDS)-0833, 2021).", "The isomer shift is against InSb, from the density at the nucleus by a straight line that is fitted to the measured shifts of 16 sites. In our tests that line put InSb itself at +0.47 mm/s, and not at zero. How well it ranks similar crystals hasn't been tested.", "Spin–orbit coupling is left out, which can move the gradients at and beside Tl, Ce and Sb. In our tests it moved some heavy elements' by next to nothing, and Bi's in Bi₂Se₃ by over half.", "The remaining notes are on the crystal's structure and ground state.", "r²SCAN leaves the 4f electron of trivalent Ce at the Fermi level, which can make an insulator a metal. A partly filled 4f shell has several states in r²SCAN, and a calculation can end in one that is up to 0.1 eV per atom above the lowest.", "Without spin–orbit coupling, a narrow gap in r²SCAN+rVV10 of a compound of Sb, Te, Hg or Tl can be too wide as well as too narrow."], "caution": "The crystal's structure or ground state is in some doubt; see the notes after the results.", "structure": {"cell": {"a": 7.158, "b": 12.544, "c": 7.917, "beta": 108.1}, "sites": [["Tl", "4g", 0, 0.1662, 0], ["Ce", "2c", 0, 0, 0.5], ["Sb", "4h", 0, 0.3317, 0.5], ["Se", "4i", 0.2626, 0, 0.2901], ["Se", "8j", 0.2366, 0.166, 0.7085]], "relaxed_in": "r²SCAN+rVV10", "starting_structure": "a calculated one from the Alexandria database"}, "values": {"sites": {"Sb": {"isomer_shift_mm_per_s": -7.74, "quadrupole_coupling_mm_per_s": 1.1, "Vzz_1e21_V_per_m2": -2.52, "asymmetry": 0.04, "Vzz_axis": "at 54° to its shortest bond (to Se)"}}}, "ground_state": {"method": "r²SCAN+rVV10", "program": "dft", "energy_above_hull_meV_per_atom": 49, "magnetic_order": "none"}, "notes_on_the_results": {"notes": ["By Löwdin's projections, Sb's valence shell holds 1.93 s and 2.38 p electrons, of which the p orbital along the axis of Vzz holds 0.80 electrons, and the two across it 0.79 each on average. These counts move charge from anions to cations, so they compare only between sites with like neighbours, and to about 0.03 electron. In our tests an imbalance of under 0.2 electron followed the gradient poorly. In a few test crystals an s electron was worth about −19 mm/s of shift, and a p electron +1.", "The remaining notes are on the crystal's structure and ground state.", "Its Ce comes out tetravalent, with no moment, which is doubtful in a compound without N, O, F or Cl: in our tests Ce was trivalent in all 30 such compounds that had a gap and a measured structure, though most of their formulas ask for that. So the real crystal, if it exists, may have moments on Ce, and then a narrower gap or none, whatever the method's usual error."]}, "run_times": {"this_property": ["r²SCAN+rVV10 single point with electric field gradients (11 atoms, 108 k-points): 32 s on 16 vCPUs (Intel Xeon).", "r²SCAN+rVV10 single point (11 atoms, 108 k-points): 64 s on 16 vCPUs (Intel Xeon).", "Together these used 26 vCPU-minutes."]}}